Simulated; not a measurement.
{"formula": "C4H7NO4", "space_group": "P2_1", "property": "band gap", "method": {"name": "HSE06, without phonons or spin–orbit coupling, but for the values that name the coupling", "program": "dft", "known_error": "In our tests on crystals of molecules or rare-gas atoms, HSE06's gap was 2 to 4.6 eV narrower than our G₀W₀'s and 3.8 narrower than one measured band gap, though 0.3 above one edge of absorption."}, "notes": ["HSE06's band edges were sought on its k-mesh, at points where the ground state's bands lie at or near their edges, and where its own levels pointed to a narrower gap. So a place that symmetry doesn't fix is usually taken from those bands, and is only rough.", "Coordinates of k are in the reciprocal axes of the conventional cell."], "values": {"band_gap_eV": 6.23, "gap_type": "indirect", "valence_top_at": "zone-boundary point k = (0, 0, 0.5)", "conduction_bottom_at": "near k = (0.29, 0, 0.08)", "least_direct_gap_eV": 6.43, "least_direct_gap_at": "zone-boundary point k = (0.5, 0, −0.5)", "band_gap_with_spin_orbit_eV": 6.23}, "structure": {"cell": {"a": 5.058, "b": 6.781, "c": 7.541, "beta": 101.73}, "sites": [["C", "2a", 0.0626, 0, 0.4773], ["C", "2a", 0.1338, 0.038, 0.2922], ["C", "2a", 0.2212, 0.8432, 0.2203], ["C", "2a", 0.3043, 0.8626, 0.0403], ["H", "2a", 0.042, 0.5963, 0.8005], ["H", "2a", 0.0476, 0.7441, 0.201], ["H", "2a", 0.1827, 0.9579, 0.7924], ["H", "2a", 0.3065, 0.3091, 0.3813], ["H", "2a", 0.3884, 0.7771, 0.3154], ["H", "2a", 0.3862, 0.2357, 0.1869], ["H", "2a", 0.467, 0.6246, 0.6189], ["O", "2a", 0.1164, 0.9392, 0.9129], ["O", "2a", 0.1823, 0.477, 0.5189], ["O", "2a", 0.2574, 0.9876, 0.6104], ["O", "2a", 0.4741, 0.308, 0.9824], ["N", "2a", 0.3541, 0.186, 0.3113]], "relaxed_in": "r²SCAN+rVV10", "starting_structure": "a measured one from the Crystallography Open Database"}, "ground_state": {"method": "r²SCAN+rVV10", "program": "dft", "energy_above_hull_meV_per_atom": 109, "band_gap_eV": 4.92, "magnetic_order": "none"}, "notes_on_the_results": {"notes": ["Spin–orbit coupling doesn't change the gap in r²SCAN on this structure, and so is taken not to change HSE06's."]}, "run_times": {"this_property": ["HSE06 single point with band energies (32 atoms, 24 k-points, bands at 5 k-points): 21 s on 16 vCPUs (AMD EPYC).", "r²SCAN single point (32 atoms, 36 k-points): 12 s on 4 vCPUs (AMD EPYC).", "r²SCAN single point (32 atoms, 144 k-points): 12 s on 16 vCPUs (AMD EPYC).", "r²SCAN single point with band energies, 3 runs (32 atoms, 36 k-points): from 7 s (bands at 30 k-points) to 12 s (bands at 88 k-points) on 16 vCPUs (AMD EPYC), summing to 27 s.", "r²SCAN+SOC single point with band energies (32 atoms, 36 k-points, with a search for the band edges over many further k-points): 54 s on 16 vCPUs (AMD EPYC).", "Together these used 31 vCPU-minutes.", "Of these, the runs added for a study of the band edges with spin–orbit coupling (methods run: r²SCAN, r²SCAN+SOC) used 26 vCPU-minutes.", "A calculation may also rest on runs that weren't added for it."]}}